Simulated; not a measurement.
{"formula": "Sr2SnF8", "space_group": "C2/m", "property": "relaxed structure and formation energy", "method": {"name": "r²SCAN", "program": "dft", "known_error": "On oxides and halides in our tests, it missed measured formation enthalpies by 0.07 eV per atom and volumes by 1% on average. Its competing phases and elements may have used any of our builds. Put on one zero, their energies agreed within 0.13 meV per atom in nine of ten, but about one magnetic run in fifty ended in another state."}, "notes": ["The values with spin–orbit coupling rest on a further run, with no atom moved. All the others leave it out.", "The hull is built from a list of measured and predicted phases of these elements, in the same method. Most of those were relaxed by a learned potential and then loosely by DFT, which in a few left the potential's cell as it was.", "A label such as F1 counts that element's sites, in the structure's order.", "The formation energy is relative to fcc Sr (ferromagnetic in r²SCAN, unlike the real metal; the moments lower that metal by about 8 meV per Sr atom), grey Sn and F₂ molecules.", "Our list of phases has no other structure of this formula, so none was compared.", "The gap of a halide in r²SCAN is typically 25 to 35% too narrow, by our tests."], "caution": "Some of these results are doubtful; see the notes after them.", "structure": {"cell": {"a": 10.153, "b": 7.664, "c": 4.724, "beta": 109.25}, "sites": [["Sr", "4i", 0.3398, 0, 0.6407], ["Sn", "2a", 0, 0, 0], ["F", "4i", 0.1185, 0, 0.7514], ["F", "4i", 0.4098, 0, 0.1911], ["F", "8j", 0.1285, 0.1781, 0.2549]], "relaxed_in": "r²SCAN", "before_relaxation": {"source": "a calculated one from the Alexandria database", "space_group": "C2/m", "cell": {"a": 10.308, "b": 7.785, "c": 4.78, "beta": 109.13}, "sites": [["Sr", "4i", 0.3411, 0, 0.6439], ["Sn", "2a", 0, 0, 0], ["F", "4i", 0.1203, 0, 0.7545], ["F", "4i", 0.4114, 0, 0.1944], ["F", "8j", 0.1279, 0.1784, 0.2564]]}}, "values": {"formation_energy_eV_per_atom": -3.574, "energy_above_hull_meV_per_atom": 8, "cohesive_energy_eV_per_atom": 4.84, "band_gap_eV": 5.47, "gap_is_direct": true, "least_direct_gap_eV": 5.47, "density_g_per_cm3": 4.27, "volume_Å3_per_atom": 15.77, "magnetic_order": "none", "formation_energy_with_spin_orbit_eV_per_atom": -3.571, "band_gap_with_spin_orbit_eV": 5.47, "least_direct_gap_with_spin_orbit_eV": 5.47, "dimensions_of_bonding": 3, "is_polar": false, "nearest_neighbours_Å": {"Sn–F": 1.94, "Sr–F": 2.4}, "neighbours": {"Sr": "8 F at 2.40 to 2.68 Å [SrF₈ triangular dodecahedron]", "Sn": "6 F (2 at 1.94 and 4 at 1.99 Å) [SnF₆ octahedron, angles 86 to 94°]", "F1": "1 Sn at 1.94 Å and 1 Sr at 2.47 Å", "F2": "3 Sr (1 at 2.40, 1 at 2.45 and 1 at 2.46 Å)", "F3": "1 Sn at 1.99 Å and 2 Sr at 2.52 and 2.68 Å"}, "shortest_distances_of_other_pairs_Å": {"Sr–Sn": 3.76, "Sr–Sr": 3.85}, "lowest_mixture_of_other_formulas": [{"formula": "SrSnF6", "space_group": "P4_2/m", "share_of_atoms": 0.727, "formation_energy_eV_per_atom": -3.335, "structure_is_from": "our own calculations"}, {"formula": "SrF2", "space_group": "Fm-3m", "share_of_atoms": 0.273, "formation_energy_eV_per_atom": -4.24, "structure_is_from": "the Materials Project"}], "energy_above_that_mixture_meV_per_atom": 8}, "notes_on_the_results": {"notes": ["A learned potential took the relaxation's first steps, and DFT finished it. Its relaxation looked for no distortion of lower symmetry, except any that an order of spins or orbitals brings. A separate calculation of its harmonic phonons, in the same method, gave an imaginary mode. That may mean that the crystal would distort at 0 K. These values are for the structure as given.", "Through its 8 F, Sr shares edges with 4 Sr and 1 Sn, and corners with 2 Sr and 3 Sn. Through its 6 F, Sn shares edges with 2 Sr, and corners with 6 Sr.", "The relaxed crystal is itself among the listed phases, one from Alexandria.", "No moments survive from a start with parallel spins.", "The band gap is direct, at Γ."]}, "run_times": {"relaxation_and_ground_state": ["The learned potential PET-MAD, first guess at the structure, which DFT may not use (11 atoms): 14 s on 4 vCPUs (AMD EPYC).", "r²SCAN single point, 3 runs (11 atoms): from 4 s (36 k-points) to 14 s (60 k-points, spin-polarised) on 4 vCPUs (AMD EPYC), summing to 31 s.", "r²SCAN relaxation (11 atoms, 60 k-points, 5 steps): 11 s on 4 vCPUs (AMD EPYC).", "r²SCAN single point with band energies, 2 runs (11 atoms, 60 k-points): 8 s (bands at 35 k-points) and 14 s (bands at 89 k-points) on 4 vCPUs (AMD EPYC).", "r²SCAN+SOC single point with band energies (11 atoms, 36 k-points, bands at 11 k-points): 8 s on 16 vCPUs (AMD EPYC).", "Together these used 7.3 vCPU-minutes."]}}